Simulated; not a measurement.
{"title": "On SnF₄(001), one Sn atom takes 2 NMe₂ in exchange for the surface's halide", "sort": "ligand exchange", "process": "A model of a step in thermal atomic layer etching. Materials and reagents are varied systematically, so this pair needn't be a known or workable etch.", "surface": "SnF₄(001). The reacting atom is one of the top Sn atoms, chosen for its low coordination. It starts with 6 F as neighbours, of which 2 F are terminal.", "notation": "Each energy is that of its equation's right side less the left, so it's negative where energy is released. What isn't in square brackets is a gas. NMe₂ is dimethylamide.", "series": [{"series": "On fluorides and fluorinated surfaces, a metal atom takes 2 NMe₂ in exchange for the surface's halide", "what_changes": "the surface", "here": "SnF₄(001)"}, {"series": "On SnF₄(001), one Sn atom takes 2 of an anionic ligand in exchange for the surface's halide", "what_changes": "the ligand", "here": "NMe₂"}, {"series": "On SnF₄(001), one Sn atom takes one NMe₂ after another", "what_changes": "their number", "here": 2}], "method": {"slab": "The slab was cut from the crystal, at r²SCAN+rVV10's lattice, as a stoichiometric and nonpolar one whose ending the learned potential PET-MAD chose. Both its sides were relaxed in r²SCAN+rVV10 before its lowest atoms were held. For this record DFT relaxed all but the 40 held atoms of the slab's 150 (Sn₃₀F₁₂₀), in a periodic cell of 12.84 by 12.84 Å at 90° (1.65 nm²) that is 30 Å high.", "dft": "Plane-wave PAW DFT in our DFT code, with a cutoff of 570 eV (around which the plane waves fade out), the Γ point alone, Gaussian smearing of 0.02 eV and a dipole correction. Each gas is one molecule in a box, at the same cutoff. Structures were converged on r²SCAN+rVV10's own forces, to 0.03 eV/Å unless a doubt says otherwise, by our optimiser, in which a learned potential only chooses the next point. Each energy is then a single point with a search for lower electronic states, magnetic ones included. The values in HSE06-D3(BJ), rev-vdW-DF2, RPBE and ωB97M-V are such single points on r²SCAN+rVV10's structures, and not those methods' own minima or saddles. RPBE has no dispersion term, so can put a state that dispersion binds, as it does a large adsorbed molecule, far too high.", "search": "Each changed surface was searched with the potential PET-MAD-S 1.6, learned from r²SCAN without spin, with D3(BJ) added, in 144 to 480 relaxations from random starts, short hot dynamics, ligands placed anew and hops of anions. Only forms in which every ligand is whole and bonded to the reacting atom, and no other metal atom has moved by over 1.6 Å, were counted. Those counts include a deeper search, from new starts and with more moves of anions, for the surface with 2 NMe₂ on its Sn atom and 2 F fewer and the surface without its Sn atom and 4 F. The vacancy was also searched without the limit on moves, which gained 0.1 eV at most. Molecules' shapes and spins were searched with the learned potential OrbMol-v2. DFT relaxed the lowest one or few of each, and its own lowest is given. A lower form may exist.", "crystal": "The bulk crystal is SnF₄ in the space group I4/mmm, relaxed in r²SCAN+rVV10, with a 6×6×7 mesh of k-points."}, "known_errors": ["This sort missed our check against the temperatures at which chlorosilanes and TiCl₄ begin to etch fluoride powders, which tests only an order. Over 17 cases, the energy of an atom's whole removal from one flat face in r²SCAN+rVV10 put 28 of 38 like pairs (74%) in the measured order, where the mark was 75% and chance gives 50%. Those cases rest on seven slabs, and no other ligand or sort of surface was tested.", "A search with twice the effort and another seed led DFT to a form of one of the changed surfaces over 0.1 eV lower in 11 of 46 repeated cases (by up to 1.33 eV). Those repeats were made without any deeper search. On halides, slabs with 1.5 to 2.1 times the atoms changed 12 cases' energies by 0.076 eV on average (2.1% of their mean size), and by at most 0.22. VASP, on the same structures and where it found the same total moments, changed 26 cases' energies by 0.035 eV on average (1.3% of their mean size), and by at most 0.18. A finer k-mesh changed 24 cases' energies by 0.007 eV on average (0.2% of their mean size), and by at most 0.08.", "With two or more ligands on the atom, one search alone can miss a far lower form. ", "Molecules and crystals passed our check of the changes between like cases, against measured or tabulated enthalpies, which include the vibrations that these energies lack. r²SCAN+rVV10's mean errors, with their shares of the enthalpies' mean size, were 0.17 eV (5%) for 19 sublimations of halides, 0.10 eV (9%) for 13 gaseous dimers and adducts, 0.31 eV (33%) for 9 gas reactions that each exchange two to four F for Cl (half of it from InF₃ alone) and 0.33 eV (35%) for 4 reactions that form gaseous acetylacetonates. In the first two groups its values mostly lie above the enthalpies. On r²SCAN+rVV10's structures the four shares were 4, 8, 50 and 52% in HSE06-D3(BJ); 11, 10, 39 and 46% in rev-vdW-DF2; 43, 42, 41 and 53% in RPBE; 4, 5, 35 and 24% in ωB97M-V.", "Energies are electronic ones, extrapolated to no smearing, with no zero-point, thermal or entropy terms and no spin–orbit coupling. They hold for this slab and coverage, and the slab's size wasn't varied for this case.", "These are differences between minima. No barrier was calculated, nor any decomposition of the ligands, and each gas is the one written molecule, though some would condense or form larger ones."], "values": [{"quantity": "energy to take up the last ligand from its acid", "definition": "[the surface with 1 NMe₂ on its Sn atom and 1 F fewer] + HNMe₂ → [the surface with 2 NMe₂ on its Sn atom and 2 F fewer] + HF", "eV": {"r²SCAN+rVV10": 0.46, "HSE06-D3(BJ)": 0.47, "rev-vdW-DF2": 0.31, "RPBE": 1.15}, "agreement": "The 3 methods with dispersion agree on the sign, and span 0.16 eV, or 35% of r²SCAN+rVV10's value. RPBE, without dispersion, has the same sign as r²SCAN+rVV10."}, {"quantity": "energy for the atom to leave with its ligands", "definition": "[the surface with 2 NMe₂ on its Sn atom and 2 F fewer] → [the surface without its Sn atom and 4 F] + SnF₂(NMe₂)₂", "eV": {"r²SCAN+rVV10": 4.93, "HSE06-D3(BJ)": 4.3, "rev-vdW-DF2": 3.75, "RPBE": 0.9}, "agreement": "The 3 methods with dispersion agree on the sign, and span 1.18 eV, or 24% of r²SCAN+rVV10's value. RPBE, without dispersion, has the same sign as r²SCAN+rVV10."}, {"quantity": "energy for the atom to leave as its plain halide", "definition": "[the starting surface] → [the surface without its Sn atom and 4 F] + SnF₄", "eV": {"r²SCAN+rVV10": 4.56, "HSE06-D3(BJ)": 4.04, "rev-vdW-DF2": 3.28, "RPBE": 1.47, "ωB97M-V": 4.3}, "agreement": "The 4 methods with dispersion agree on the sign, and span 1.28 eV, or 28% of r²SCAN+rVV10's value. RPBE, without dispersion, has the same sign as r²SCAN+rVV10."}, {"quantity": "energy of the whole removal from this site", "definition": "[the starting surface] + 2 HNMe₂ → [the surface without its Sn atom and 4 F] + SnF₂(NMe₂)₂ + 2 HF", "eV": {"r²SCAN+rVV10": 5.41, "HSE06-D3(BJ)": 4.71, "rev-vdW-DF2": 3.99, "RPBE": 2.49, "ωB97M-V": 5.03}, "agreement": "The 4 methods with dispersion agree on the sign, and span 1.42 eV, or 26% of r²SCAN+rVV10's value. RPBE, without dispersion, has the same sign as r²SCAN+rVV10."}, {"quantity": "energy of the whole removal from the bulk crystal", "definition": "[one Sn atom's share of the bulk crystal] + 2 HNMe₂ → SnF₂(NMe₂)₂ + 2 HF", "eV": {"r²SCAN+rVV10": 2.98, "HSE06-D3(BJ)": 2.42, "rev-vdW-DF2": 2.17, "RPBE": 1.32, "ωB97M-V": 2.69}, "agreement": "The 4 methods with dispersion agree on the sign, and span 0.81 eV, or 27% of r²SCAN+rVV10's value. RPBE, without dispersion, has the same sign as r²SCAN+rVV10."}, {"quantity": "energy to take up the last ligand from another reagent", "definition": "[the surface with 1 NMe₂ on its Sn atom and 1 F fewer] + Ga(NMe₂)₃ → [the surface with 2 NMe₂ on its Sn atom and 2 F fewer] + GaF(NMe₂)₂", "eV": {"r²SCAN+rVV10": -0.27, "HSE06-D3(BJ)": -0.21, "rev-vdW-DF2": -0.38, "RPBE": 0.24}, "agreement": "The 3 methods with dispersion agree on the sign, and span 0.17 eV, or 63% of r²SCAN+rVV10's value. RPBE, without dispersion, has the opposite sign to r²SCAN+rVV10."}, {"quantity": "energy of the whole removal from this site by that reagent", "definition": "[the starting surface] + 2 Ga(NMe₂)₃ → [the surface without its Sn atom and 4 F] + SnF₂(NMe₂)₂ + 2 GaF(NMe₂)₂", "eV": {"r²SCAN+rVV10": 3.94, "HSE06-D3(BJ)": 3.35, "rev-vdW-DF2": 2.6, "RPBE": 0.67, "ωB97M-V": 3.63}, "agreement": "The 4 methods with dispersion agree on the sign, and span 1.34 eV, or 34% of r²SCAN+rVV10's value. RPBE, without dispersion, has the same sign as r²SCAN+rVV10."}], "notes": ["In the search for the surface with 2 NMe₂ on its Sn atom and 2 F fewer, the learned potential met a form 1.83 eV below its own lowest, in which a ligand broke up or bonded to another atom than a metal's, and which DFT didn't calculate. That form was passed over, so the state may be metastable."], "states": {"about": "All of these are r²SCAN+rVV10's, unless a key names another method. An atom's number is its place in the cell, and a bonded neighbour is any atom within about 1.3 times the sum of the covalent radii. A slab's gap and edges are those of the whole thin slab at its k-points, surface states and underside included, so they aren't the material's own. Where a molecule has no bound empty level, its LUMO is a state of its box. The dipole is the whole cell's, and is positive where its positive end is on top. Numbers differ from state to state. Positions are those of the reacting atom, its ligands and their bonded neighbours, or of the atoms around a vacancy, with the vacuum along +z.", "each": [{"state": "the starting surface", "formula": "Sn₃₀F₁₂₀", "bonded_neighbours_Å": {"Sn13": "F79 1.87, F80 1.89, F78 2.03, F83 2.03, F117 2.03, F92 2.03"}, "bonds_that_tie_it_to_the_surface_Å": {"Sn13": [2.03, 2.03, 2.03, 2.03]}, "bader_charges_e": {"Sn13": 2.87}, "gap_eV": {"r²SCAN+rVV10": 4.47, "HSE06-D3(BJ)": 5.94}, "band_edges_from_the_vacuum_eV": {"r²SCAN+rVV10": {"highest_filled": -11.32, "lowest_empty": -6.85}, "HSE06-D3(BJ)": {"highest_filled": -12.55, "lowest_empty": -6.61}}, "dipole_e_Å": 0.0, "positions_Å": "Sn13 6.42 0.00 15.54; F78 7.06 1.93 15.56; F79 6.42 0.00 17.41; F80 6.42 0.00 13.65; F83 8.35 -0.64 15.56; F92 5.78 -1.93 15.56; F117 4.49 0.64 15.56"}, {"state": "the surface with 1 NMe₂ on its Sn atom and 1 F fewer", "formula": "Sn₃₀C₂H₆NF₁₁₉", "other_starts_relaxed_by_dft_lie_higher_by_eV": [0.05, 0.14], "bonded_neighbours_Å": {"Sn13": "F79 1.90, F116 2.07, F78 2.07, F82 2.10, F91 2.10, N150 1.99"}, "bonds_that_tie_it_to_the_surface_Å": {"Sn13": [2.07, 2.07, 2.1, 2.1]}, "ligands'_bonds_to_metal_atoms_Å": ["NMe₂: N150–Sn13 1.99"], "rise_from_its_starting_place_Å": 0.13, "bader_charges_e": {"Sn13": 2.61, "N150": -1.16, "sum over the ligands": -0.28}, "gap_eV": {"r²SCAN+rVV10": 0.78, "HSE06-D3(BJ)": 1.7}, "dipole_e_Å": 0.62}, {"state": "the surface with 2 NMe₂ on its Sn atom and 2 F fewer", "formula": "Sn₃₀C₄H₁₂N₂F₁₁₈", "bonded_neighbours_Å": {"Sn13": "F79 1.91, F78 2.10, F91 2.10, F82 2.19, N158 2.03, N149 2.24"}, "bonds_that_tie_it_to_the_surface_Å": {"Sn13": [2.1, 2.1, 2.19]}, "ligands'_bonds_to_metal_atoms_Å": ["NMe₂: N149–Sn13 2.24, N149–Sn22 2.17", "NMe₂: N158–Sn13 2.03"], "rise_from_its_starting_place_Å": 0.48, "bader_charges_e": {"Sn13": 2.5, "N149": -1.21, "N158": -1.17, "sum over the ligands": -0.67}, "gap_eV": {"r²SCAN+rVV10": 0.77, "HSE06-D3(BJ)": 1.73}, "band_edges_from_the_vacuum_eV": {"r²SCAN+rVV10": {"highest_filled": -6.53, "lowest_empty": -5.76}, "HSE06-D3(BJ)": {"highest_filled": -7.24, "lowest_empty": -5.52}}, "dipole_e_Å": 0.99, "positions_Å": "Sn13 6.37 0.02 16.02; Sn22 2.59 1.27 15.72; F78 7.09 1.98 15.76; F79 6.07 0.12 14.14; F82 8.37 -0.65 15.43; F91 5.75 -1.97 15.74; N149 4.38 0.68 16.79; C150 4.69 1.84 17.70; C151 3.93 -0.45 17.69; H152 5.42 1.50 18.43; H153 3.79 2.17 18.21; H154 5.11 2.67 17.13; H155 3.02 -0.17 18.22; H156 4.72 -0.64 18.41; H157 3.74 -1.35 17.11; N158 7.03 -0.21 17.94; C159 8.08 0.73 18.35; C160 7.33 -1.59 18.33; H161 9.05 0.55 17.88; H162 8.21 0.60 19.43; H163 7.78 1.76 18.17; H164 6.48 -2.25 18.13; H165 8.23 -2.00 17.88; H166 7.49 -1.58 19.41"}, {"state": "HNMe₂", "formula": "C₂H₇N", "bonded_neighbours_Å": {"H1": "N2 1.01"}, "bader_charges_e": {"H1": 0.34, "N2": -1.03}}, {"state": "HF", "formula": "HF", "bonded_neighbours_Å": {"H1": "F2 0.92"}, "bader_charges_e": {"H1": 0.72, "F2": -0.72}}, {"state": "the surface without its Sn atom and 4 F", "formula": "Sn₂₉F₁₁₆", "other_starts_relaxed_by_dft_lie_higher_by_eV": [0.0, 0.07, 0.16], "bonded_neighbours_Å": {"F82": "Sn4 1.90", "F78": "Sn21 1.90", "F77": "Sn10 1.86", "F79": "Sn20 1.90", "Sn21": "F113 1.88, F78 1.90, F114 1.92, F123 2.08, F112 2.10, F143 2.13", "Sn15": "F92 1.86, F93 1.88, F102 2.00, F124 2.01, F91 2.04", "Sn10": "F77 1.86, F70 1.88, F67 2.00, F68 2.01, F69 2.04", "Sn20": "F105 1.89, F79 1.90, F111 2.02, F75 2.03, F99 2.04, F110 2.04"}, "gap_eV": {"r²SCAN+rVV10": 3.42, "HSE06-D3(BJ)": 4.88}, "dipole_e_Å": 0.05, "positions_Å": "Sn10 7.72 16.62 15.20; Sn15 5.11 9.08 15.18; Sn20 5.14 15.41 11.73; Sn21 2.71 14.12 15.61; F77 7.22 15.30 16.40; F78 4.50 13.52 15.63; F79 5.30 15.49 13.62; F82 8.34 12.18 15.63"}, {"state": "SnF₂(NMe₂)₂", "formula": "SnC₄H₁₂N₂F₂", "bonded_neighbours_Å": {"Sn1": "F3 1.92, F2 1.92, N4 2.00, N13 2.00"}, "bader_charges_e": {"Sn1": 2.38, "F2": -0.73, "F3": -0.73, "N4": -1.24, "N13": -1.24}, "homo_lumo_gap_eV": {"r²SCAN+rVV10": 3.52, "HSE06-D3(BJ)": 4.55}, "positions_Å": "Sn1 9.51 9.35 8.92; F2 9.28 8.91 10.77; F3 10.19 11.15 9.01; N4 10.75 7.94 8.23; C5 11.78 7.44 9.12; C6 11.16 8.00 6.84; H7 12.71 8.03 9.07; H8 12.03 6.41 8.84; H9 11.43 7.43 10.15; H10 12.04 8.63 6.68; H11 10.35 8.38 6.22; H12 11.40 6.99 6.49; N13 7.86 9.52 7.80; C14 7.06 10.72 7.93; C15 7.07 8.32 7.56; H16 6.30 10.65 8.73; H17 6.53 10.90 6.99; H18 7.69 11.59 8.13; H19 6.53 8.43 6.61; H20 6.33 8.13 8.35; H21 7.72 7.45 7.47"}, {"state": "SnF₄", "formula": "SnF₄", "bonded_neighbours_Å": {"Sn1": "F5 1.88, F4 1.88, F2 1.88, F3 1.88"}, "bader_charges_e": {"Sn1": 2.72, "F5": -0.68}}, {"state": "Ga(NMe₂)₃", "formula": "GaC₆H₁₈N₃", "bonded_neighbours_Å": {"Ga1": "N11 1.81, N20 1.81, N2 1.81"}, "bader_charges_e": {"Ga1": 1.65, "N20": -1.27}}, {"state": "GaF(NMe₂)₂", "formula": "GaC₄H₁₂N₂F", "bonded_neighbours_Å": {"Ga1": "F2 1.76, N3 1.79, N12 1.79"}, "bader_charges_e": {"Ga1": 1.75, "F2": -0.75, "N12": -1.28}}]}, "run_times": ["r²SCAN+rVV10 relaxation in our DFT code, with the learned potential PET-MAD choosing the steps, 14 runs (145 to 166 atoms): 55 to 204 s each on 16 vCPUs (AMD EPYC, Intel Xeon).", "r²SCAN+rVV10 single point in our DFT code, with a search for lower electronic states, 14 runs (145 to 166 atoms): 74 to 311 s each on 16 vCPUs (AMD EPYC, AMD EPYC 9755, Intel Xeon).", "search for low forms with the learned potential PET-MAD and D3(BJ), 7 runs (145 to 166 atoms): 1,946 to 8,498 s each on 16 vCPUs (AMD EPYC, Intel Xeon).", "search for low forms with the learned potential PET-MAD and D3(BJ) (150 atoms): 3,029 s on 32 vCPUs (AMD EPYC).", "rev-vdW-DF2 single point in our DFT code, with a search for lower electronic states, 5 runs (145 to 166 atoms): 54 to 167 s each on 16 vCPUs (AMD EPYC, Intel Xeon, Intel Xeon 6975P-C).", "RPBE single point in our DFT code, with a search for lower electronic states, 5 runs (145 to 166 atoms): 41 to 156 s each on 16 vCPUs (AMD EPYC, Intel Xeon).", "HSE06-D3(BJ) single point in our DFT code, with a search for lower electronic states, 2 runs (145 to 150 atoms): 19 to 20 s each on one H200.", "ωB97M-V single point in our DFT code, with a search for lower electronic states, 2 runs (145 to 150 atoms): 34 to 40 s each on one H200.", "HSE06-D3(BJ) single point in our DFT code, with a search for lower electronic states, 2 runs (145 to 158 atoms): 393 to 587 s each on 16 vCPUs (AMD EPYC, Intel Xeon 6975P-C).", "HSE06-D3(BJ) single point in our DFT code, with a search for lower electronic states (166 atoms): 23 s on one H100.", "search for a molecule's low forms with the learned potential OrbMol-v2, 6 runs (2 to 28 atoms): 13 to 159 s each on 8 vCPUs (AMD EPYC, Intel Xeon).", "r²SCAN+rVV10 relaxation of a molecule in our DFT code, with the learned potential OrbMol-v2 choosing the steps, 6 runs (2 to 28 atoms): 12 to 106 s each on 16 vCPUs (AMD EPYC, Intel Xeon).", "r²SCAN+rVV10 single point of a molecule in our DFT code, with a search for lower electronic states, 3 runs (2 to 10 atoms): 32 to 39 s each on 8 vCPUs (AMD EPYC).", "rev-vdW-DF2 single point of a molecule in our DFT code, with a search for lower electronic states, 3 runs (2 to 10 atoms): 18 to 26 s each on 8 vCPUs (AMD EPYC).", "RPBE single point of a molecule in our DFT code, with a search for lower electronic states, 3 runs (2 to 10 atoms): 9 to 13 s each on 8 vCPUs (AMD EPYC).", "HSE06-D3(BJ) single point of a molecule in our DFT code, with a search for lower electronic states, 2 runs (2 to 10 atoms): 19 to 29 s each on 8 vCPUs (AMD EPYC).", "ωB97M-V single point of a molecule in our DFT code, with a search for lower electronic states, 2 runs (2 to 10 atoms): 66 to 83 s each on 8 vCPUs (AMD EPYC).", "r²SCAN+rVV10 single point of a molecule in our DFT code, with a search for lower electronic states, 3 runs (20 to 28 atoms): 36 to 44 s each on 16 vCPUs (AMD EPYC).", "rev-vdW-DF2 single point of a molecule in our DFT code, with a search for lower electronic states, 3 runs (20 to 28 atoms): 24 to 41 s each on 16 vCPUs (AMD EPYC, Intel Xeon).", "RPBE single point of a molecule in our DFT code, with a search for lower electronic states, 3 runs (20 to 28 atoms): 14 to 16 s each on 16 vCPUs (AMD EPYC).", "HSE06-D3(BJ) single point of a molecule in our DFT code, with a search for lower electronic states (21 atoms): 69 s on 16 vCPUs (AMD EPYC).", "ωB97M-V single point of a molecule in our DFT code, with a search for lower electronic states (21 atoms): 228 s on 16 vCPUs (AMD EPYC).", "HSE06-D3(BJ) single point of a molecule in our DFT code, with a search for lower electronic states, 3 runs (5 to 28 atoms): 10 to 15 s each on one H200.", "ωB97M-V single point of a molecule in our DFT code, with a search for lower electronic states, 3 runs (5 to 28 atoms): 13 to 29 s each on one H200.", "ωB97M-V single point in our DFT code, with a search for lower electronic states (145 atoms): 1,337 s on 16 vCPUs (AMD EPYC).", "r²SCAN+rVV10 single point of the bulk crystal in our DFT code, with a search for lower electronic states (5 atoms): 7 s on 16 vCPUs (AMD EPYC).", "rev-vdW-DF2 single point of the bulk crystal in our DFT code, with a search for lower electronic states (5 atoms): 5 s on 16 vCPUs (AMD EPYC).", "RPBE single point of the bulk crystal in our DFT code, with a search for lower electronic states (5 atoms): 6 s on 16 vCPUs (AMD EPYC).", "HSE06-D3(BJ) single point of the bulk crystal in our DFT code, with a search for lower electronic states (5 atoms): 16 s on one H200.", "ωB97M-V single point of the bulk crystal in our DFT code, with a search for lower electronic states (5 atoms): 18 s on one H100."]}